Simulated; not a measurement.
{"formula": "SrVAsO6", "space_group": "P-31c", "property": "band gap", "method": {"name": "HSE06, without phonons or spin–orbit coupling, but for the values that name the coupling", "program": "dft", "known_error": "In our tests on 25 oxides of early transition metals to which it gave 2 to 4 eV, HSE06 missed the measured gap, mostly an edge of absorption, by 0.4 eV on average, and was usually too wide."}, "notes": ["HSE06's band edges were sought on its k-mesh, at points where the ground state's bands lie at or near their edges, and where its own levels pointed to a narrower gap. So a place that symmetry doesn't fix is usually taken from those bands, and is only rough.", "Coordinates of k are in the reciprocal axes of the conventional cell."], "structure": {"cell": {"a": 4.949, "c": 10.742}, "sites": [["Sr", "2b", 0, 0, 0], ["V", "2c", "1/3", "2/3", 0.25], ["As", "2d", "2/3", "1/3", 0.25], ["O", "12i", 0.0063, 0.3917, 0.653]], "relaxed_in": "r²SCAN", "starting_structure": "a calculated one from the Alexandria database"}, "values": {"band_gap_eV": 3.15, "gap_type": "indirect", "valence_top_at": "near k = (0.43, 0, 0)", "conduction_bottom_at": "Γ", "least_direct_gap_eV": 3.19, "least_direct_gap_at": "Γ", "band_gap_with_spin_orbit_eV": 3.15}, "ground_state": {"method": "r²SCAN", "program": "dft", "energy_above_hull_meV_per_atom": 58, "band_gap_eV": 1.99, "magnetic_order": "none"}, "notes_on_the_results": {"notes": ["Spin–orbit coupling doesn't change the gap in r²SCAN on this structure, and so is taken not to change HSE06's."]}, "run_times": {"this_property": ["HSE06 single point with band energies (18 atoms, 48 k-points, bands at 3 k-points): 28 s on 16 vCPUs (AMD EPYC).", "r²SCAN+SOC single point with band energies (18 atoms, 48 k-points, with a search for the band edges over many further k-points): 12 s on 16 vCPUs (AMD EPYC).", "Together these used 11 vCPU-minutes.", "Of these, the runs added for a study of the band edges with spin–orbit coupling (methods run: r²SCAN+SOC) used 3.2 vCPU-minutes.", "A calculation may also rest on runs that weren't added for it."]}}